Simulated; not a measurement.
{"formula": "YTa2Ga4", "space_group": "I4/mmm", "property": "orbital make-up of the electronic states", "method": {"name": "r²SCAN, with Löwdin's projections of the states", "program": "our DFT code", "known_error": "In our tests on 61 crystals, our DFT code and VASP agreed within 0.05 eV on a centre and 1 point on a share nine times in ten, but another choice of orbitals often changes a share by 10 to 60% of itself, and typically moves a centre by 0.1 eV, or by 0.3 for an early metal's d and 0.7 for a metal's p."}, "notes": ["Our DFT code projects the states on free atoms' orbitals, made orthogonal by Löwdin's method, and our own script averages over energy, so counts and shares are approximate.", "A shell's centre is the mean energy of the middle 80% of its filled states, over all its element's atoms, and its marks are the means around their 10% and 90% points. Its count includes its share of the bonds, so a formally empty shell has one too.", "Energies are from the Fermi level, and states are counted down to −17 eV. A shell may have gaps between its marks, so its centre is a mean and needn't be a level. Weight in a distant band can pull a mark far out, and the centre too.", "Densities of states are of both spins, and are converged to about 5%, except beside narrow peaks and in dips. Those at the Fermi level are averaged over about 0.1 eV, so beside a steep edge they take in its tail.", "The rest of the states lies in shells that aren't named, such as most elements' outer s, or in no orbital, as between the atoms. Most metals' empty p shells aren't projected on, so their neighbours' counts and shares take in part of that weight.", "The d shell of Y is wide enough to take in part of the neighbours' states, so its weight in the filled states and at the Fermi level can be too high.", "These states are calculated without spin–orbit coupling, which would split Ta 5d."], "structure": {"cell": {"a": 6.712, "c": 5.522}, "sites": [["Y", "2a", 0, 0, 0], ["Ta", "4d", 0, 0.5, 0.25], ["Ga", "8h", 0.3052, 0.3052, 0]], "relaxed_in": "r²SCAN", "starting_structure": "a calculated one, made by putting other elements into a structure from the Materials Project or the Crystallography Open Database and relaxing it with the learned potential PET-OMat"}, "values": {"filled_shells": {"Y 4d": {"electrons_per_atom": 2.2, "centre_eV": -2.32, "lower_mark_eV": -7.2, "upper_mark_eV": -0.4}, "Ta 5d": {"electrons_per_atom": 4.1, "centre_eV": -2.08, "lower_mark_eV": -5.6, "upper_mark_eV": -0.4}, "Ga 4s": {"electrons_per_atom": 1.0, "centre_eV": -7.06, "lower_mark_eV": -9.7, "upper_mark_eV": -3.1}, "Ga 4p": {"electrons_per_atom": 2.2, "centre_eV": -3.31, "lower_mark_eV": -7.7, "upper_mark_eV": -0.9}}, "states_at_the_fermi_level_per_eV_per_atom": 0.35, "mean_states_per_eV_per_atom_in_ranges_from_the_fermi_level": {"−1.5 to 0 eV": 0.68, "−0.3 to 0 eV": 0.45, "0 to 0.3 eV": 0.3, "0 to 1.5 eV": 0.33}, "shares_at_the_fermi_level_percent": {"Ta 5d": 58, "Ga 4p": 20, "Y 4d": 17, "Ga 4s": 2, "the rest": 3}, "states_at_the_fermi_level_per_eV_per_atom_of_its_element": {"Y 4d": 0.43, "Ta 5d": 0.71, "Ga 4s": 0.013, "Ga 4p": 0.12}}, "ground_state": {"method": "r²SCAN", "program": "our DFT code", "energy_above_hull_meV_per_atom": 50, "magnetic_order": "none"}, "notes_on_the_results": {"notes": ["Within 1.5 eV of the Fermi level the density of states, per eV and atom and averaged over about 0.1 eV, is highest (0.91) at −1.40 eV. It stays above half of that from −1.78 to −0.18 eV, which reaches beyond those 1.5 eV. Within 1.5 eV of the Fermi level it is lowest (0.26) at +0.30 eV."]}, "run_times": {"this_property": ["Our DFT code, r²SCAN single point with density of states (7 atoms, 8×8×8 k-mesh, 16×16×16 k-mesh for the density of states): 15 s on 16 vCPUs (AMD EPYC)."]}}